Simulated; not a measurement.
{"formula": "C6H11Cl13N2Zn6", "space_group": "C2", "property": "Bader charges", "method": {"name": "r²SCAN+rVV10, with Bader's analysis of the density", "program": "our DFT code", "known_error": "In our tests on over 100 crystals, our DFT code's and VASP's mean charges of an element differed by 0.01 e in the median, and by about 0.3 e at most, in perchlorates, where our DFT code's match a calculation with all the electrons."}, "notes": ["Sites are numbered by element in the order of the structure's list, and are given only where an element's atoms differ by 0.05 e or more.", "A Bader charge is not an oxidation state: in a salt it's usually smaller, and in an alloy it also counts how the atoms share the space.", "Our own script averages the atoms' charges, and gives any maximum of the density on a bond between two like atoms of a non-metal or metalloid to those atoms.", "The remaining notes are on the crystal's structure and ground state.", "The gap in r²SCAN+rVV10 is typically 20 to 30% too narrow, by our tests."], "structure": {"cell": {"a": 16.569, "b": 9.128, "c": 17.616, "beta": 108.12}, "sites": [["N", "4c", 0.0259, 0.0023, 0.2517], ["N", "4c", 0.0389, 0.209, 0.7528], ["H", "4c", -0.0025, 0.7467, 0.1682], ["H", "4c", 0.0182, 0.0676, 0.6508], ["H", "4c", 0.0564, 0.7384, 0.7597], ["H", "4c", 0.0487, 0.0167, 0.1382], ["H", "4c", 0.0306, 0.3971, 0.683], ["H", "4c", 0.0356, 0.2809, 0.8678], ["H", "4c", 0.036, 0.631, 0.252], ["H", "4c", 0.0713, 0.851, 0.3423], ["H", "4c", 0.1058, 0.4046, 0.7801], ["H", "4c", 0.1251, 0.8559, 0.2703], ["H", "4c", 0.1284, 0.2984, 0.7049], ["Zn", "4c", 0.1112, 0.4706, 0.5314], ["Zn", "4c", 0.115, 0.6504, 0.0399], ["Zn", "4c", 0.2128, 0.3299, 0.1501], ["Zn", "4c", 0.1997, 0.7933, 0.6439], ["Zn", "4c", 0.2236, 0.99, 0.0294], ["Zn", "4c", 0.2232, 0.1298, 0.5266], ["C", "4c", 0.0117, 0.0893, 0.7089], ["C", "4c", 0.0224, 0.0675, 0.1804], ["C", "4c", 0.0061, 0.7365, 0.2319], ["C", "4c", 0.0184, 0.1975, 0.8224], ["C", "4c", 0.0625, 0.858, 0.2784], ["C", "4c", 0.0784, 0.3354, 0.7283], ["Cl", "2a", 0, 0.8042, 0], ["Cl", "2b", 0, 0.3084, 0.5], ["Cl", "4c", 0.0911, 0.4755, 0.1205], ["Cl", "4c", 0.0773, 0.6501, 0.6043], ["Cl", "4c", 0.1319, 0.949, 0.5219], ["Cl", "4c", 0.1371, 0.175, 0.0324], ["Cl", "4c", 0.1347, 0.5463, 0.9303], ["Cl", "4c", 0.1364, 0.5668, 0.4229], ["Cl", "4c", 0.1898, 0.2021, 0.3963], ["Cl", "4c", 0.1829, 0.9202, 0.8991], ["Cl", "4c", 0.2223, 0.7954, 0.1117], ["Cl", "4c", 0.2214, 0.3315, 0.6039], ["Cl", "4c", 0.2483, 0.134, 0.231], ["Cl", "4c", 0.223, 0.99, 0.7242]], "relaxed_in": "r²SCAN+rVV10", "starting_structure": "a measured one from the Crystallography Open Database"}, "values": {"mean_charges_e": {"N": -1.33, "H": 0.09, "Zn": 1.18, "C": 0.43, "Cl": -0.61}, "charges_of_unlike_sites_e": {"H1": 0.02, "H2": 0.18, "H3": 0.03, "H4": 0.15, "H5": 0.07, "H6": 0.16, "H7": 0.04, "H8": 0.07, "H9": 0.08, "H10": 0.07, "H11": 0.09, "C1": 1.1, "C2": 0.42, "C3": -0.01, "C4": 0.42, "C5": 0.34, "C6": 0.31}, "mean_basin_volumes_Å3": {"N": 11.5, "H": 6.7, "Zn": 11.8, "C": 9.8, "Cl": 30.7}}, "ground_state": {"method": "r²SCAN+rVV10", "program": "our DFT code", "energy_above_hull_meV_per_atom": 89, "magnetic_order": "none"}, "run_times": {"this_property": ["Our DFT code, r²SCAN+rVV10 single point with Bader charges (76 atoms, 32 k-points): 2.4 min on 16 vCPUs (AMD EPYC)."]}}